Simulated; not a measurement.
{"formula": "ZnBe3Te4", "space_group": "P-43m", "property": "point defect", "of": {"defect": "Be on Zn's site"}, "method": {"name": "HSE06 supercell at one k-point, with the atoms held where r²SCAN left them after a search in PBEsol, and corrected for its size", "program": "VASP 6.6.1, with our DFT code for the band gap and the permittivities, and pydefect 0.10.1 for the correction", "known_error": "This sort of defect wasn't checked systematically, but donors' levels deeper than 0.1 eV were 0.3 eV from measured ones on average, and anion vacancies' 0.5 eV."}, "notes": ["An electron that might trap itself beside it wasn't sought. Only the nearest neighbours are listed, so longer bonds may be left out.", "The remaining notes are on the crystal's structure and ground state.", "The gap in r²SCAN is typically 20 to 30% too narrow, by our tests.", "With spin–orbit coupling a gap in r²SCAN is usually too narrow, so it needn't be nearer the real one than the gap without."], "caution": "Some of these results are doubtful; see the notes after them.", "values": {"host_band_gap_eV": 2.71, "stable_charges": [0], "transition_levels": []}, "structure": {"cell": {"a": 5.777}, "sites": [["Zn", "1a", 0, 0, 0], ["Be", "3c", 0, 0.5, 0.5], ["Te", "4e", 0.2595, 0.2595, 0.2595]], "relaxed_in": "r²SCAN", "starting_structure": "a calculated one, made by putting other elements into a structure from the Materials Project or the Crystallography Open Database and relaxing it with the learned potential PET-OMat"}, "ground_state": {"method": "r²SCAN", "program": "our DFT code", "energy_above_hull_meV_per_atom": 17, "magnetic_order": "none"}, "notes_on_the_results": {"notes": ["Charges from +2 to −2 were calculated, in a supercell of 48 atoms whose images lie 10.0 Å apart. There, at one mean-value k-point, away from Γ, VASP relaxed 14 defect structures with PBEsol, and then, with r²SCAN, the best at each charge that the defect held. A relaxation stops, often at its first step in the second functional, once it is predicted to gain under 4 meV more in the first or 8 meV in the second, and that gain is counted. One that runs out of steps may have up to 50 meV left. The size correction (after Kumagai and Oba) uses a static permittivity of 8.8.", "VASP then ran HSE06 on one of the defect's structures and on the perfect cell, with the atoms held. Those are the states that were stable in r²SCAN or might become so, and the hybrid hasn't tested any other charge. The valence-band top is the perfect cell's highest level, moved by r²SCAN's step from its k-point to the true top, and the gap of 2.7 eV is HSE06's by our DFT code. These values leave out spin–orbit coupling, which narrows the ground state's gap by 0.28 eV.", "The defect is neutral at every Fermi level, with no level found in the gap. No positive state was found to be stable in the gap. No negative state was found to be stable in the gap.", "Counting from the valence-band top, the study from r²SCAN's energies, in the same gap, has no level in the gap.", "At a charge of 0, it has 4 Te at 2.45 Å, where Zn had 4 Te at 2.60 Å.", "HSE06 often makes so wide a gap too narrow, by a few tenths of an eV or, in the widest, by over 2 eV, so levels may lie further from one edge or both than is given, and one just inside the true gap may be missed."]}, "run_times": {"this_property": ["Our DFT code, r²SCAN single point (8 atoms, 54 k-points): 6 s on 4 vCPUs (AMD EPYC).", "Our DFT code, HSE06 single point (8 atoms, 54 k-points): 15 s on 16 vCPUs (AMD EPYC).", "Our DFT code, r²SCAN single point with band energies (8 atoms, 5×5×5 k-mesh, bands at 4 k-points): 8 s on 4 vCPUs (AMD EPYC).", "Our DFT code, r²SCAN DFPT Γ-point phonons, permittivity and Born charges with their ground state (8 atoms, 5×5×5 k-mesh, further k-points of its own for the field's response): 18 s on 16 vCPUs (AMD EPYC).", "pydefect, finite-size charge corrections, 11 runs: 1 to 2 s each on 4 vCPUs (AMD EPYC), summing to 20 s.", "Its runs, timed or not, include those on the perfect crystal, and the semilocal search for the defect's structures."]}}